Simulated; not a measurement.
{"title": "Selective deposition: HfCl₄ [hafnium tetrachloride] on a layer of the inhibitor SiMe(NMe₂)₃ [tris(dimethylamino)(methyl)silane] on bare W(110)", "layer": {"each_molecule_binds_by": "SiMe(NMe₂)₃ → SiC₅H₁₅N₂* + C₂H₆N*", "molecules_in_the_full_cell": 2, "molecules_per_nm2": 1.3, "note": "The layer is taken as given here, whether or not it would form and last at a process's temperature."}, "notation": "A star marks what is bound to the surface, and an inhibitor's group is written as its formula in square brackets.", "series": [{"series": "Selective deposition: HfCl₄ [hafnium tetrachloride] on a layer of SiMe(NMe₂)₃ [tris(dimethylamino)(methyl)silane] on each surface", "what_changes": "the surface"}, {"series": "Selective deposition: each precursor on a layer of SiMe(NMe₂)₃ [tris(dimethylamino)(methyl)silane] on bare W(110)", "what_changes": "the precursor"}, {"series": "Selective deposition: HfCl₄ [hafnium tetrachloride] on a layer of each inhibitor on bare W(110)", "what_changes": "the inhibitor"}], "method": {"slab": "The slab was cut from the bulk crystal, with 4 atomic layers. The lowest 2 are held at the bulk's places. Its pattern was then repeated in a wider cell. Learned potentials proposed the layer's packing. For this record DFT relaxed all but the 42 held atoms of the slab's 148 (W₈₄Si₂C₁₄H₄₂N₆), in a periodic cell of 12.94 by 12.94 Å at 118° (1.48 nm²) that is 27.5 Å high. Those atoms and that height are the full layer's.", "dft": "Plane-wave PAW DFT, with a cutoff of 510 eV (around which the plane waves fade out), a 2×2 mesh of k-points shifted from Γ by 0.5 and 0.5 of a step, Gaussian smearing of 0.2 eV and a dipole correction. Each gas is one molecule in a box, at the same cutoff. Structures were converged on r²SCAN+rVV10's own forces, to 0.05 eV/Å, or at worst 0.1, unless a doubt says otherwise, by our optimiser, in which a learned potential only chooses the next point. Each energy is then a single point with a search for lower electronic states, magnetic ones included. The values in optB88-vdW and rev-vdW-DF2 are such single points on r²SCAN+rVV10's structures, and not those methods' own minima or saddles.", "search": "The structures were proposed by the potential PET-MAD (PET-MAD-S 1.6, learned from r²SCAN without spin), with D3(BJ) added. For binding, the whole precursor was dropped on the layer from up to 32 starts, and the lowest were briefly annealed with the layer. A reaction's own start counts as bound too, unless the potential's way in to it has a hump that would hinder it. A lower start behind such a hump is noted, or listed as a reaction if it binds by over 1.8 eV. Each search's energies count from the lowest, in DFT, of a few forms of the layer alone, among them any lower one that it had itself made. These reactions were searched, unless a note says otherwise: the sort that is fastest on the clean face and up to two others, at the roomiest places that the layer leaves, and the likeliest of a few sorts of attack on the inhibitor. For each, the precursor was lowered into the layer from up to 32 starts, held with its bonds half made, and annealed. The lowest structures were climbed to saddles, or scanned along those bonds. Where the top was low, the precursor was also drawn back out by stages, to look for a higher point on its way in. DFT then converged the best path's top and its products, but didn't follow the path between them. A saddle has a negative curvature in DFT along the reacting bonds, and may have soft unstable motions besides. Where none was reached, the top is a structure that springs held, without the springs' energy, which can lie above or below the true saddle. Where the way in has a top too, the values are for the one whose free energy at 500 K is estimated to be higher, and each rate takes whichever is higher by its own method and temperature. A second learned potential also annealed some of the best structures, and its structure is used where DFT found that clearly lower. A lower pose or path, or another reaction altogether, may exist.", "states": "All of these are r²SCAN+rVV10's, unless a key names another method. An atom's number is its place in the cell, and a bonded neighbour is any atom within about 1.3 times the sum of the covalent radii, which at a saddle can be a mere contact. Energies count from the surface before the step, with any arriving gas far away. The dipole is the whole cell's, and is positive where its positive end is on top. The room above a site is the mean distance to the inhibitors' nearest heavy atom from points 1.5, 3 and 4.5 Å above it, each counted up to 6 Å. Positions are those of the precursor and the atoms that hold it, with the vacuum along +z.", "rates": "Rates are by transition-state theory, from each named method's energies on r²SCAN+rVV10's structures, with a value for each temperature. The spread is the range of the methods' logarithms. rev-vdW-DF2 and optB88-vdW are close kin, so their agreement shows little. Gases are ideal, with their translation, rigid rotation, symmetry number and spin. Vibrations from the clean face are r²SCAN+rVV10's harmonic ones for the same sort of state without the inhibitor, so they leave out any entropy that crowding takes. Estimated vibrations come from a rule of ours, which turns a gas's rigid motions into soft vibrations and is fitted to calculated ones, so their prefactors are only typical ones. On 919 calculated states, most of them outside that fit, it misses the free energy's thermal part by 12% on average (about 13-fold in a rate at 280 °C), and by far more with bulky ligands, so it's shifted to match a like calculated state where there is one. Every site is taken to cover 0.2 nm², to match the calculated one, to ignore its neighbours and to trap each molecule that strikes it while it's empty. Desorption follows from that by detailed balance. “At once” marks a constant over kT/h, about 10¹³ s⁻¹, where this theory fails and no spread is given. A reaction's rate is how fast an unreacted site is converted for good, if that were its only reaction. A product can fall back until its by-product leaves, or until a further step uses it up, which is assumed to take a second. Only the time that a site spends unreacted is counted, so a rate can exceed that step's. The rate includes the wait for a molecule, so it can't exceed the collisions, and methods that all reach that limit may still differ on the barrier. Tunnelling, other conformers and a weakly bound molecule's free gliding are left out, so the spread isn't the whole error. These are single steps on an ideal face, and not rates of growth."}, "known_errors": ["This method's transition states missed our check against measurements: r²SCAN+rVV10 put 18 of 19, mostly of small molecules on silicon and metals, lower against the gas than experiments do, and was off by 0.38 eV on average (76% of their mean size, or 3.7 decades in a rate at 250 °C), and rev-vdW-DF2 by 0.30 eV (59%). A second check judged r²SCAN+rVV10's mean errors by pass marks that we fixed beforehand. Its measurements are mostly of small molecules, and its desorptions mostly of weakly bound ones, near 200 K. The 55 free-energy barriers to desorption from metals were 22% off, mostly too high, which passes, but is no better than guessing one value for all (rev-vdW-DF2 was 30% off, mostly too low, and misses). Without Au and Ag r²SCAN+rVV10's error is 32%, which would miss. The 31 on bare oxides and graphite were 18% off, which passes (rev-vdW-DF2 was 29% off, and misses). The 20 prefactors of desorption were 1.5 decades off, mostly too high, which only just passes, but is no better than guessing one value for all. The 16 free-energy barriers to a first reaction on metals were 26% off, mostly too low, which misses (rev-vdW-DF2 was 26% off, mostly too low, and misses). The 14 free-energy barriers to a layer's decomposition on metals were 51% off, mostly too high, which misses, and is no better than guessing one value for all (rev-vdW-DF2 was 50% off, and misses). The worst was four times too high, in a perfect layer that left its fragments no free site, and 3 more layers gave no value. The 10 chances that a precursor reacts at a collision were 4.2 decades off, too high in 8, which misses, and is no better than guessing one value for all (rev-vdW-DF2 was 4.0 decades off, too high in 8, and misses). About half of those references are our estimates from the dose that saturates a face, whereas the calculation is for its best site. The 12 chances that H₂ or CH₄ reacts at a collision with a metal were 1.6 decades off, too high in 12, which passes (rev-vdW-DF2 was 1.0 decades off, too high in 10, and passes). The 43 full layers' densities were 27% off, which misses. On metals the outcome was right for 42 of 43 molecules that react on heating, and 18 of 27 that leave whole, which misses. Another 5 of its slowest cases hadn't ended. No rate was checked for a precursor of Mo, Ru or Hf, on a native oxide, or for any precursor on a layer.", "The layer is one packing in a small periodic cell, on an ideal slab, and a missing molecule repeats in every cell. A real layer has a range of gaps, and boundaries and dirt, and can spread aside to make room. A co-reactant can also change it, as by hydrolysing a silane's remaining ligands. So these numbers don't say whether a real film grows. No barrier in a layer has been checked against a measurement.", "Forty cases on layers were searched again, from another seed and with twice the effort. In r²SCAN+rVV10, 76 bound states moved by 0.06 eV on average (5% of the binding), and three were lower by 0.2 to 0.9 eV. 126 reactions' tops moved by 0.15 eV (13% of their mean distance from the gas's level): 12 were lower by 0.2 to 1.3 eV, and 14 higher by 0.2 to 1.0. So the fastest rate at 250 °C moved over a hundredfold on 17 of 75 faces. Both searches share their potentials and their rules for sites, and can miss the same path.", "Outside the rates, energies are electronic ones, extrapolated to no smearing, with no zero-point, thermal or entropy terms and no spin–orbit coupling. They hold for this slab and coverage, and the slab's size wasn't varied for this case.", "These are calculated steps on ideal slabs, and no forecast of whether or where a film grows, even where the methods agree. A rule that we built on such steps called 22 of 50 published cases of selective deposition rightly (44%), where always saying “no selectivity” gets 25."], "on_the_full_layer": {"the_layer_alone": {"room_above_the_roomiest_site_Å": 2.4, "work_function_eV": 2.82, "dipole_e_Å": 1.83}, "binding": {"value": {"quantity": "adsorption energy of the whole precursor, which is negative where it binds", "eV": {"r²SCAN+rVV10": -0.48, "optB88-vdW": -0.58, "rev-vdW-DF2": -0.4}, "agreement": "The slab's 3 methods with dispersion agree on the sign, and span 0.18 eV, or 37% of r²SCAN+rVV10's value."}, "held_by": "no bond or hydrogen bond, going by distances", "shortest_distances_Å": {"its Hf to an inhibitor's H": 3.02}, "height_of_its_Hf_above_the_undisturbed_layer's_highest_heavy_atom_Å": 2.6, "bader_charge_of_the_bound_molecule_e": -0.06}, "reactions": [{"sort": "scission of its Hf–Cl bond"}, {"sort": "an attack at the N that anchors the inhibitor, with a ligand going to the face's W"}], "rates": {"celsius": [150, 250, 350], "gas_pressure_Pa": 10, "log10_collisions_with_a_site_per_second": [4.2, 4.1, 4.1], "the_whole_molecule": {"vibrations": "estimated", "entropy_of_adsorption_J_per_mol_K_at_250_C_and_1_bar": -164, "desorption": {"log10_prefactor_per_second_at_250_C": 16.5, "arrhenius_activation_energy_eV_at_250_C": {"r²SCAN+rVV10": 0.36, "optB88-vdW": 0.46}, "log10_rate_constant_per_second": {"r²SCAN+rVV10": [12.1, 13.0, "at once"], "rev-vdW-DF2": ["at once", "at once", "at once"], "optB88-vdW": [10.9, 12.0, 12.7]}}, "log10_share_of_sites_taken_if_it_did_not_react": {"r²SCAN+rVV10": [-8.0, -8.9, -9.5], "rev-vdW-DF2": [-8.9, -9.6, -10.1], "optB88-vdW": [-6.8, -7.9, -8.6], "spread": [2.1, 1.7, 1.5]}}}}, "on_the_layer_with_one_molecule_missing": {"the_layer_alone": {"room_above_the_roomiest_site_Å": 5.4, "work_function_eV": 3.48, "dipole_e_Å": 1.28}, "binding": {"value": {"quantity": "adsorption energy of the whole precursor, which is negative where it binds", "eV": {"r²SCAN+rVV10": -3.25, "optB88-vdW": -2.94, "rev-vdW-DF2": -2.86}, "agreement": "The slab's 3 methods with dispersion agree on the sign, and span 0.39 eV, or 12% of r²SCAN+rVV10's value."}, "held_by": "bonding of its Hf to the face's W and bonding of its Cl to the face's W", "shortest_distances_Å": {"its Cl to the face's W": 2.62, "its Hf to the face's W": 2.54}, "height_of_its_Hf_above_the_undisturbed_layer's_highest_heavy_atom_Å": -1.4, "bader_charge_of_the_bound_molecule_e": -0.97}, "reactions": [{"sort": "scission of its Hf–Cl bond", "equation": "HfCl₄ → HfCl₃* + Cl*", "outcome": "DFT converged a saddle, which in the learned potential leads from the whole precursor to the products. On the way in between the inhibitors, the potential found no hump that lay above both its own top of the reaction and a level 1.1 eV under the gas.", "values": [{"quantity": "energy of the saddle, from the layer and the gas apart", "eV": {"r²SCAN+rVV10": -2.89, "optB88-vdW": -2.54, "rev-vdW-DF2": -2.53}, "agreement": "The slab's 3 methods with dispersion agree on the sign, and span 0.36 eV, or 12% of r²SCAN+rVV10's value."}, {"quantity": "barrier, from the bound precursor to the saddle", "eV": {"r²SCAN+rVV10": 0.36, "optB88-vdW": 0.4, "rev-vdW-DF2": 0.34}, "agreement": "The slab's 3 methods with dispersion span 0.06 eV, or 17% of r²SCAN+rVV10's value."}, {"quantity": "that top less the same reaction's on the clean face, each from its own reactants apart, in its own cell and at its own best site, which needn't be the same one", "eV": {"r²SCAN+rVV10": 0.13, "optB88-vdW": -0.09, "rev-vdW-DF2": 0.09}, "agreement": "The slab's 3 methods with dispersion disagree on the sign, and span 0.22 eV, or 169% of r²SCAN+rVV10's value."}, {"quantity": "reaction energy with all the products on the surface, from the layer and the gas apart", "eV": {"r²SCAN+rVV10": -2.98, "optB88-vdW": -2.56, "rev-vdW-DF2": -2.59}, "agreement": "The slab's 3 methods with dispersion agree on the sign, and span 0.42 eV, or 14% of r²SCAN+rVV10's value."}], "states": [{"state": "the reaction's top", "energy_eV": -2.89, "lengths_Å": {"Hf117–Cl119": 3.04, "Hf117–W83": 3.1, "Cl119–W83": 2.47}, "height_of_its_Hf_above_the_undisturbed_layer's_highest_heavy_atom_Å": -1.4, "bonded_neighbours_Å": {"W83": "Cl119 2.47, 10 W at 2.66 to 3.24, Hf117 3.10", "Hf117": "Cl118 2.39, Cl121 2.46, Cl120 2.47, Cl119 3.04, W84 2.82, W67 2.93, W83 3.10, W68 3.23", "Cl119": "W83 2.47, W79 2.97, W78 2.98, Hf117 3.04"}, "bader_charges_e": {"W83": 0.11, "Hf117": 1.85, "Cl119": -0.67}, "work_function_eV": 3.94, "dipole_e_Å": 0.91}, {"state": "the products on the surface", "energy_eV": -2.98, "lengths_Å": {"Hf117–Cl119": 3.58, "Hf117–W83": 3.16, "Cl119–W83": 2.47}, "height_of_its_Hf_above_the_undisturbed_layer's_highest_heavy_atom_Å": -1.4, "bonded_neighbours_Å": {"W83": "Cl119 2.47, 10 W at 2.64 to 3.24, Hf117 3.16", "Hf117": "Cl118 2.39, Cl120 2.44, Cl121 2.50, W84 2.82, W67 2.88, W68 3.14, W83 3.16", "Cl119": "W83 2.47, W78 2.61, W79 2.64"}, "bader_charges_e": {"W83": 0.1, "Hf117": 1.8, "Cl119": -0.66}, "work_function_eV": 3.82, "dipole_e_Å": 1.01}]}, {"sort": "the reaction of a pose as DFT relaxed it", "equation": "HfCl₄ → its products* (Hf–Cl parted)", "outcome": "A pose that the learned potential had reached from the gas, with springs keeping the precursor whole, reacted as DFT relaxed it. No barrier before that pose was searched for.", "values": [{"quantity": "reaction energy with all the products on the surface, from the layer and the gas apart", "eV": {"r²SCAN+rVV10": -3.01, "optB88-vdW": -2.65, "rev-vdW-DF2": -2.66}, "agreement": "The slab's 3 methods with dispersion agree on the sign, and span 0.36 eV, or 12% of r²SCAN+rVV10's value."}], "states": [{"state": "the products on the surface", "energy_eV": -3.01, "height_of_its_Hf_above_the_undisturbed_layer's_highest_heavy_atom_Å": -1.4, "bonded_neighbours_Å": {"Hf117": "Cl120 2.38, Cl121 2.42, Cl119 2.44, Cl118 3.07, W67 2.75, W71 2.99, W66 3.17, W72 3.28"}, "bader_charges_e": {"Hf117": 1.85}, "work_function_eV": 3.75, "dipole_e_Å": 1.06}], "positions_Å": {"the products on the surface": "W67 -0.82 10.92 12.64; W68 -0.94 13.71 12.65; W71 1.96 9.25 12.71; W72 1.72 12.00 12.76; W84 -3.48 12.52 12.63; Hf117 0.29 10.11 15.03; Cl118 -1.73 12.39 14.62; Cl119 1.62 12.12 15.38; Cl120 -1.28 9.35 16.64; Cl121 2.15 8.59 15.29"}}], "not_searched": ["No further reaction was searched, since in the learned potential the precursor reacts freely with the face itself."], "rates": {"celsius": [150, 250, 350], "gas_pressure_Pa": 10, "log10_collisions_with_a_site_per_second": [4.2, 4.1, 4.1], "the_whole_molecule": {"vibrations": "estimated", "entropy_of_adsorption_J_per_mol_K_at_250_C_and_1_bar": -200, "desorption": {"log10_prefactor_per_second_at_250_C": 18.3, "arrhenius_activation_energy_eV_at_250_C": {"r²SCAN+rVV10": 3.19, "rev-vdW-DF2": 2.8, "optB88-vdW": 2.88}, "log10_rate_constant_per_second": {"r²SCAN+rVV10": [-19.6, -12.4, -7.5], "rev-vdW-DF2": [-15.1, -8.7, -4.4], "optB88-vdW": [-16.0, -9.4, -5.0], "spread": [4.5, 3.7, 3.1]}}, "log10_share_of_sites_taken_if_it_did_not_react": {"r²SCAN+rVV10": [0.0, 0.0, 0.0], "rev-vdW-DF2": [0.0, 0.0, 0.0], "optB88-vdW": [0.0, 0.0, 0.0], "spread": [0.0, 0.0, 0.0]}}, "reactions": [{"equation": "HfCl₄ → HfCl₃* + Cl*", "note": "By r²SCAN+rVV10 at 150 °C its product mostly falls back, so its rate rests on the assumed further step, and would be higher if that is quicker, as when its parts move apart on the metal or one of them desorbs.", "vibrations": "from the clean face and estimated", "over_its_transition_state_from_the_bound_molecule": {"log10_prefactor_per_second_at_250_C": 13.1, "log10_rate_constant_per_second": {"r²SCAN+rVV10": [8.3, 9.2, 9.9], "rev-vdW-DF2": [8.6, 9.4, 10.0], "optB88-vdW": [7.8, 8.8, 9.5], "spread": [0.8, 0.6, 0.5]}}, "log10_rate_per_site_per_second_if_it_were_the_only_reaction": {"r²SCAN+rVV10": [-3.2, -2.5, -2.0], "rev-vdW-DF2": [-3.3, -2.6, -2.1], "optB88-vdW": [-4.5, -3.5, -2.9], "spread": [1.3, 1.0, 0.9]}}, {"equation": "HfCl₄ → its products* (Hf–Cl parted)", "note": "No barrier was found on the path to its product. By r²SCAN+rVV10 at 150 °C its product mostly falls back, so its rate rests on the assumed further step, and would be higher if that is quicker.", "vibrations": "estimated", "log10_rate_of_first_reaching_its_product_per_site_per_second": {"r²SCAN+rVV10": [4.2, 4.1, 4.1], "rev-vdW-DF2": [4.2, 4.1, 4.1], "optB88-vdW": [4.2, 4.1, 4.1], "spread": [0.0, 0.0, 0.0]}, "log10_rate_per_site_per_second_if_it_were_the_only_reaction": {"r²SCAN+rVV10": [-2.8, -2.2, -1.8], "rev-vdW-DF2": [-2.5, -1.9, -1.5], "optB88-vdW": [-3.4, -2.7, -2.2], "spread": [0.9, 0.8, 0.7]}}]}}, "run_times": ["annealing of the layer with the learned potential PET-MAD and D3(BJ), 2 runs (116 to 148 atoms): 294 to 427 s each on 16 vCPUs (AMD EPYC).", "search for the precursor's poses on the layer with the learned potential PET-MAD and D3(BJ), 2 runs (121 to 153 atoms): 463 to 485 s each on 16 vCPUs (AMD EPYC, Intel Xeon).", "search for the precursor's reaction in the layer with the learned potential PET-MAD and D3(BJ), 3 runs (121 to 153 atoms): 1,465 to 2,806 s each on 16 vCPUs (AMD EPYC, Intel Xeon).", "r²SCAN+rVV10 relaxation of a molecule in the DFT code, with the learned potential PET-MAD choosing the steps, 2 runs (5 to 13 atoms): 25 to 39 s each on 8 vCPUs (AMD EPYC).", "r²SCAN+rVV10 single point of a molecule in the DFT code, with a search for lower electronic states, 2 runs (5 to 13 atoms): 30 to 56 s each on 8 vCPUs (AMD EPYC).", "r²SCAN+rVV10 relaxation, with the learned potential PET-MAD choosing the steps, 10 runs (116 to 153 atoms): 58 to 479 s each on 16 vCPUs (AMD EPYC, Intel Xeon).", "anneals by molecular dynamics, and relaxations with a learned potential, and not DFT, 6 runs (121 to 153 atoms): 160 to 233 s each on one shared H100.", "r²SCAN+rVV10 single point, with a search for lower electronic states, 14 runs (116 to 153 atoms): 827 to 5,240 s each on 16 vCPUs (AMD EPYC, Intel Xeon).", "r²SCAN+rVV10 search for a saddle in the DFT code, with the learned potential PET-MAD choosing the steps, 3 runs (121 to 153 atoms): 309 to 1,904 s each on 16 vCPUs (AMD EPYC, Intel Xeon).", "r²SCAN+rVV10 held relaxation, with the learned potential PET-MAD choosing the steps (153 atoms): 835 s on 16 vCPUs (Intel Xeon).", "rev-vdW-DF2 single point, with a search for lower electronic states, 14 runs (116 to 153 atoms): 402 to 1,800 s each on 16 vCPUs (AMD EPYC, Intel Xeon).", "optB88-vdW single point, with a search for lower electronic states, 14 runs (116 to 153 atoms): 402 to 1,932 s each on 16 vCPUs (AMD EPYC, Intel Xeon).", "rev-vdW-DF2 single point of a molecule in the DFT code, with a search for lower electronic states, 2 runs (5 to 13 atoms): 24 to 30 s each on 8 vCPUs (AMD EPYC).", "optB88-vdW single point of a molecule in the DFT code, with a search for lower electronic states, 2 runs (5 to 13 atoms): 24 to 31 s each on 8 vCPUs (AMD EPYC)."]}